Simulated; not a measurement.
{"formula": "Li2MgBr4", "space_group": "Cmmm", "property": "point defect", "of": {"defect": "interstitial Li"}, "method": {"name": "r²SCAN supercell at one k-point, searched from several starting structures in PBEsol, corrected for its size, and set against HSE06's band edges", "program": "VASP 6.6.1, with our DFT code for the band edges and the permittivity, and pydefect 0.10.1 for the correction"}, "notes": ["Charges from +1 to −1 were calculated, in a supercell of 56 atoms whose images lie 11.0 Å apart. There, at one mean-value k-point, away from Γ, VASP relaxed seven defect structures with PBEsol, and then, with r²SCAN, the best at each charge that the defect held. A relaxation stops, often at its first step in the second functional, once it is predicted to gain under 4 meV more in the first or 8 meV in the second, and that gain is counted. One that runs out of steps may have up to 50 meV left. The size correction (after Kumagai and Oba) uses a static permittivity of 9.3 to 10.4 by axis.", "Aligned by the mean electrostatic potential, HSE06's valence-band top lies 0.47 eV below r²SCAN's, and its conduction-band bottom 0.06 eV below r²SCAN's, whose gap is 5.39 eV with the supercell's settings. Unless it is said below, a deep level stays put while those edges move, so its depth changes by that edge's shift.", "Only its likeliest places were calculated, so a lower one may have been missed. Only the nearest neighbours are listed, so longer bonds may be left out. HSE06 often makes so wide a gap too narrow, by a few tenths of an eV or, in the widest, by over 2 eV, so levels may lie further from one edge or both than is given, and one just inside the true gap may be missed. The edges' error also passes into the formation energies of charged states, and of those with a shallow or localised carrier.", "The remaining notes are on the crystal's structure and ground state.", "The gap of a halide in r²SCAN is typically 25 to 35% too narrow, by our tests."], "caution": "Some of these results are doubtful; see the notes after them.", "values": {"host_band_gap_eV": 5.8, "stable_charges": [1, 0], "further_charges_may_be_stable": true, "transition_levels": [{"charges": "+1/0", "above_valence_band_eV": null, "below_conduction_band_eV": null}], "formation_energy_with_fermi_level_at_valence_band_top_eV": {"+1": -3.56, "0": null}, "formation_energy_with_fermi_level_in_mid_gap_eV": -0.66, "growth_for_these_energies": {"favours_the_defect": "most", "chemical_potentials_from_elements_at_0_K_eV": {"Li": -0.91}, "in_equilibrium_with": ["elemental Mg", "solid LiBr from the Materials Project", "solid MgBr₂ from the Materials Project"]}, "opposite_growth": {"chemical_potentials_from_elements_at_0_K_eV": {"Li": -2.4}, "in_equilibrium_with": ["Br₂ gas at 1000 K and 1 bar", "solid LiBr from the Materials Project"], "adds_to_formation_energy_eV": 1.49}, "unpaired_electrons": {"+1": 0, "0": 1}}, "structure": {"cell": {"a": 7.791, "b": 11.025, "c": 3.864}, "sites": [["Li", "4e", 0.25, 0.25, 0], ["Mg", "2c", 0.5, 0, 0.5], ["Br", "4g", 0.2615, 0, 0], ["Br", "4j", 0, 0.2579, 0.5]], "relaxed_in": "r²SCAN", "starting_structure": "a calculated one from the Materials Project"}, "ground_state": {"method": "r²SCAN", "program": "our DFT code", "energy_above_hull_meV_per_atom": 2, "magnetic_order": "none"}, "notes_on_the_results": {"notes": ["It isn't known whether the defect can turn negative.", "At a charge of +1, it has 6 Br at 2.75 to 2.79 Å. At a charge of 0 the defect has the localised electron. 41% of its orbital is on one Mg, with 51% in all on six Br nearby. The Mg's 6 bonds to Br, of 2.65 to 2.73 Å, lengthen by between 0.21 and 0.26 Å.", "These energies put the crystal 2 meV per atom above its competing phases of other formulas, which is within the functional's error, so it is taken as level with them, which narrows the chemical potentials' range or fixes them. From its element at 0 K, whatever else that would form, it costs 0.91 eV less.", "The following capture's numbers are only for information, and aren't settled, since the energy of one of its two charges isn't. At a charge of 0 the defect can capture a hole from the valence-band top, which frees 5.17 eV. The atoms then move, by 5.6 amu^½ Å in mass-weighted distance, and give 1.29 eV to phonons, so the emission peaks at 3.88 eV. Of that relaxation, 0.39 eV is the correction for the cell's size, mostly for the ions' polarisation beyond it. The motion and its forces are only those within the cell. By the forces that set off that motion, the phonons' mean energy is 19 meV, and so the Huang–Rhys factor is 69. That makes the band 0.37 eV wide at half its height in the cold, and 0.62 eV at 300 K. The two states' parabolas cross 2.9 eV up, which is the classical barrier to capture without light. Any error in HSE06's gap passes into these energies.", "At a charge of 0 the electron is loosely trapped. In our tests such ones came out up to 1.1 eV deeper than in HSE06, so that charge's energy and levels aren't settled.", "These numbers aren't settled, and are only for information. With the Fermi level at the valence-band top, the formation energy came out at 1.61 eV at a charge of 0. A localised carrier's energy is from an orbital of the distorted cell without it, and moves with its band edge from r²SCAN to HSE06. Counted from the valence-band top, the runs put the level (+1/0) at 5.17 eV.", "With the Fermi level at the valence-band top, the formation energy is 8.51 eV at a charge of −1. By these runs that charge is never stable, and in a larger cell the defect may not keep it.", "Br₂ is taken as no richer than at 1000 K and 1 bar, and all else is at 0 K. With the Fermi level less than 3.56 eV above the valence-band top its energy is below zero, so it would form until it had pushed the Fermi level back.", "The remaining notes are on the crystal's structure and ground state.", "Learned potentials relaxed some other structures of this formula and put them higher, and DFT didn't calculate them, so one may still be lower."], "on_the_method": {"known_error": "This sort of defect wasn't checked systematically, but donors' levels deeper than 0.1 eV were 0.4 eV from measured ones on average, and anion vacancies' 0.6 eV; formation energies were 0.5 eV off for Schottky and Frenkel pairs, nearly all in halides, and a like calculation of neutral oxygen vacancies was 0.8 eV off."}}, "run_times": {"this_property": ["Our DFT code, r²SCAN single point (7 atoms, 54 k-points): 5 s on 4 vCPUs (Intel Xeon).", "Our DFT code, HSE06 single point with band energies (7 atoms, 45 k-points, bands at 1 k-point): 10 s on 16 vCPUs (Intel Xeon).", "Our DFT code, r²SCAN single point with band energies (7 atoms, 128 k-points, bands at 4 k-points): 6 s on 4 vCPUs (Intel Xeon).", "Our DFT code, r²SCAN DFPT Γ-point phonons, permittivity and Born charges with their ground state (7 atoms, 54 k-points, further k-points of its own for the field's response): 15 s on 16 vCPUs (AMD EPYC).", "pydefect, finite-size charge corrections, 13 runs: 2 to 4 s each on 4 vCPUs (AMD EPYC), summing to 33 s.", "Its runs, timed or not, include those on the perfect crystal, and any on an element, but not those behind its hull of competing phases."]}}